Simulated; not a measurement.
{"molecule": "MgPhCl", "what": "The cross section and rate for the ionisation of chloro(phenyl)magnesium by electrons, with its polarisability, in the gas", "formula": "C6H5ClMg", "ligands": {"Ph": "phenyl"}, "about": "Each species is calculated as one molecule in vacuum, in its lowest form found. Molecules are chosen to fill series, and some have never been made.", "series": ["The ions of MPhCl, in the gas", "The ions of MgClX, in the gas", "The ions of MgPhX, in the gas", "The ions of MgPh₂₋ₙClₙ, in the gas"], "method": {"structure": "The lowest form found of the neutral, a singlet, from starts that the learned potential OrbMol-v2 proposed. It was relaxed in ωB97X-D3(BJ), in PySCF.", "cross_section": "The binary-encounter-Bethe (BEB) model of Kim and Rudd (Phys. Rev. A 50, 3954), a formula with no fitted constant, on the binding and kinetic energies of Hartree–Fock orbitals from PySCF 2.15.1. Those are in def2-TZVP. The level with the largest share (100%) of the orbital that ωB97X-D3(BJ)'s ion lacks is moved to ωB97M-V's vertical ionisation energy, as is any that lies above that, and the others keep Hartree–Fock's energies, which are often too deep. The rates depend strongly on those levels, so they're rougher than the peak. It's the total over all the ions that a collision gives, but leaves out excitation followed by autoionisation. Orbitals of like energies are listed together. Atoms beyond Ne have that basis uncontracted, and SBKJC core potentials, after Huo and Kim (Chem. Phys. Lett. 319, 576). Ionisation from those cores is left out.", "on_G₀W₀'s_levels": "The same sum, on ωB97X-D3(BJ)'s orbitals in that basis, with their binding energies from PySCF's G₀W₀ (density-fitted, by analytic continuation), and with no level moved. Each estimates a band of the photoelectron spectrum, without spin–orbit coupling, though beyond about 20 eV a real band often breaks up into satellites. Levels that DFT puts deeper than 40 eV only keep DFT's energies, and are marked so. A level's make-up is Löwdin's, in the free atoms' orbitals.", "dipole_and_polarisability": "ωB97M-V without its VV10 term, in PySCF, with all electrons in x2c-TZVPPall and diffuse functions. The polarisability is the electronic part alone, from the dipole in small static fields."}, "checks_against_measurements": ["On 13 measured peak cross sections of main-group molecules (etchants, CO2 and halides of Si, Ga, Ge and Sn), BEB on Hartree–Fock's levels is off by a mean of 1.54 Å² (20.6%), and it misses the limits that were set beforehand (20% in values, 50% in their differences, and 85% of those with the right sign). Its mean signed error is -9.8%, and its largest is 3.71 Å². Its differences between related molecules are 38% off, and 10 of the 11 that are clearly not zero have the right sign. On those 13, BEB on G₀W₀'s levels is off by 22.7%, and misses the limits too. On 7 more (alcohols, oxides of nitrogen and C2H2), which are too few to judge, the two are off by 12.5% and 20.6%, or 16.1% and 19.5% with a rough value for SiMe4.", "The rates, and the cross sections away from the peak, aren't checked.", "On 240 measured photoelectron bands up to 20 eV, of 50 small closed-shell molecules with no metal (matched in order), G₀W₀ is off by a mean of 0.24 eV (1.6%) and at most 1.0 eV, which passes the limit of 3% that was set beforehand. On 58 measured first bands of closed shells, many with heavy atoms, G₀W₀ is off by a mean of 0.15 eV (1.3%) and at most 0.5 eV, which passes the limit of 3% that was set beforehand. Radicals' aren't checked.", "On 16 measured polarisabilities (of hydrides, halides, three metallocenes and OsO4), ωB97M-V is off by a mean of 0.31 Å³ (3.6%), which passes the limit of 6% that was set beforehand, as do its trends. It had no case like this one, so this counts as unchecked."], "vertical_ionisation_energy_eV": {"ωB97M-V": 9.07, "PBE0-D3(BJ)": 9.04, "r²SCAN-D4": 8.93, "B2GP-PLYP-D3(BJ)": 9.13, "CCSD(T)": 9.22}, "Hartree–Fock_orbitals_[binding_eV,kinetic_eV,electrons]": [[9.0, 27.2, 4, "moved to the ionisation energy"], [10.7, 32.8, 2], [11.9, 21.6, 4], [13.1, 21.5, 2], [13.2, 37.3, 2], [13.5, 23.4, 2], [14.8, 33.3, 2], [15.8, 32.2, 2], [16.6, 39.3, 2], [16.9, 33.7, 2], [18.8, 25.8, 2], [22.0, 38.7, 4], [27.3, 42.0, 4], [28.2, 14.3, 2], [31.0, 39.0, 2], [305.6, 435.9, 12]], "BEB_cross_section_Å²": {"10 eV": 0.344, "12 eV": 1.26, "15 eV": 3.58, "20 eV": 7.71, "30 eV": 13.3, "50 eV": 17.7, "70 eV": 18.4, "100 eV": 17.6, "200 eV": 13.7, "500 eV": 7.87, "1000 eV": 4.74}, "its_peak": {"eV": 69, "Å²": 18.4}, "BEB_rate_coefficient_for_Maxwellian_electrons_m³_per_s": {"kT = 2 eV": {"value": 6.8e-16, "with_the_methods'_highest_and_lowest_ionisation_energies": [6.3e-16, 7.2e-16]}, "kT = 3 eV": {"value": 4.9e-15, "with_the_methods'_highest_and_lowest_ionisation_energies": [4.7e-15, 5.1e-15]}, "kT = 5 eV": {"value": 2.9e-14, "with_the_methods'_highest_and_lowest_ionisation_energies": [2.8e-14, 2.9e-14]}, "kT = 10 eV": {"value": 1.4e-13, "with_the_methods'_highest_and_lowest_ionisation_energies": [1.4e-13, 1.4e-13]}}, "on_G₀W₀'s_levels": {"G₀W₀_levels_[binding_eV,kinetic_eV,electrons,make-up]": [[9.2, 29.3, 4, "98% C 2p"], [9.8, 33.5, 2, "72% C 2p"], [11.4, 21.7, 4, "99% Cl 3p"], [12.1, 38.0, 2, "69% C 2p, 29% H 1s"], [12.4, 24.8, 2, "95% C 2p"], [12.5, 21.8, 2, "85% Cl 3p"], [13.5, 33.6, 2, "70% C 2p, 22% H 1s"], [14.4, 33.2, 2, "72% C 2p, 25% H 1s"], [14.8, 39.6, 2, "95% C 2p"], [15.4, 34.7, 2, "44% C 2p, 37% H 1s"], [17.1, 26.2, 2, "62% C 2p, 27% H 1s"], [19.3, 39.3, 4, "52% C 2p, 30% C 2s"], [23.3, 42.9, 4, "60% C 2s, 28% C 2p"], [23.9, 14.4, 2, "95% Cl 3s"], [26.1, 39.6, 2, "72% C 2s"], [279.6, 435.4, 12, "99% C 1s", "DFT's"]], "BEB_cross_section_Å²": {"10 eV": 0.322, "12 eV": 1.44, "15 eV": 4.27, "20 eV": 9.0, "30 eV": 15.3, "50 eV": 20.0, "70 eV": 20.6, "100 eV": 19.6, "200 eV": 15.1, "500 eV": 8.63, "1000 eV": 5.18}, "its_peak": {"eV": 66, "Å²": 20.6}, "BEB_rate_coefficient_for_Maxwellian_electrons_m³_per_s": {"kT = 2 eV": 7.7e-16, "kT = 3 eV": 5.7e-15, "kT = 5 eV": 3.4e-14, "kT = 10 eV": 1.6e-13}, "agreement": "Its first level, at 9.12 eV, is 1% above ωB97M-V's vertical ionisation energy. Its peak is 12% above that on Hartree–Fock's levels, and its rate at kT = 3 eV is 16% above theirs."}, "in_ωB97M-V": {"dipole_moment_D": 2.09, "mean_polarisability_Å³": 16.1}, "atoms_in_ωB97X-D3(BJ)_Å": "Mg 0.000 0.000 0.000; C 2.174 -1.732 1.257; C 3.455 -2.064 1.708; C 4.501 -1.151 1.569; C 4.258 0.091 0.980; C 2.973 0.411 0.533; C 1.892 -0.487 0.657; H 1.380 -2.478 1.386; H 3.638 -3.040 2.169; H 5.505 -1.406 1.921; H 5.073 0.813 0.867; H 2.824 1.398 0.076; Cl -2.006 0.527 -0.690", "run_times": ["ωB97X-D3(BJ) relaxations of a neutral species, with its vibrations, and its single points in four functionals and with spin–orbit coupling, and its ions at that structure, its Hartree–Fock orbitals and its dipole in small fields, in PySCF (13 atoms): 473 s on 8 vCPUs (AMD EPYC).", "ωB97X-D3(BJ) single points of a neutral and its cation, with the neutral's Hartree–Fock orbitals and G0W0 levels, in PySCF (13 atoms): 103 s on 8 vCPUs (Intel Xeon)."]}